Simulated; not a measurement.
{"material": "amorphous B₂Si₂O₇ on monolayer MoTe₂", "family": "amorphous insulators on monolayer channels", "design": {"channel": "MoTe2", "host": "Si", "guest": "B", "share": 0.5, "nitrogen": 0}, "what": "one periodic stack of amorphous B₂Si₂O₇ and monolayer MoTe₂, with two interfaces", "formula": "Mo12B30H8O109Si30Te24", "method": "A stack is periodic, with one perfect trigonal prismatic sheet of 12 formula units between the two faces of a film of the insulator. The film was melted and quenched alone by the learned potential PET-MAD, with every mass set to 25 u, and four hydrogens on each face, which extra anions balance (two H₂O in an oxide). Restraints kept it within 21 Å, the anions apart, and each hydrogen on an anion near its face. That potential, with D3's dispersion, laid the sheet on the film and set the stack's height. Then r²SCAN+rVV10 relaxed its atoms for up to about eight steps at Γ, and r²SCAN at one other k-point lined up the sheet and the film's middle by the potentials at their atoms. The insulator's edges are medians over 6 cells of the glass alone, which PET-MAD quenched and r²SCAN relaxed. They are from PBE0 with 1/ε∞ of exact exchange, in one snapshot of PET-MAD's zero-point and 300 K vibrations. The sheet is cut from the 2H crystal, as r²SCAN+rVV10 relaxes that. Its edges are the free sheet's in HSE06, each moved as spin–orbit coupling moves r²SCAN's. The code is our DFT code, but for the crystal, the spin–orbit shifts and the glass's ε∞, which are VASP's.", "check_against_measurements": {"summary": "This method failed its check, against 20 barriers for holes by photoemission on MoS₂ and WS₂ of one or more layers. A change of insulator was 1.31 eV off (root mean square), where 0.5 was allowed and predicting no change gives 1.28. The values were 1.0 eV off, and the worst, one each of TiO₂ and ZnO, 2.5 eV. Three changes of channel on silica were 0.95 eV off, against 0.57. Six conduction edges by internal photoemission were from 0.4 eV too low to 1.4 eV too high. These figures are from before hydrogen was tethered to the anions in the melt. The channel's gap, which the barrier for electrons subtracts, is unchecked, as are the density, the permittivity and the bonds.", "properties": {}}, "caveats": ["The barriers rest on the dipoles of the film's faces, which the potential and the assumed amount of hydrogen set, and the standard errors leave that out. The potential feels no long-range field, and nothing keeps a film unpolarised. So a stack's barriers are for the film's middle, between faces whose own can differ by 2 eV. An insulator that is grown on a sheet may meet it quite differently, and its screening of the sheet's gap isn't included.", "A stack has a gap if r²SCAN gives it over 0.3 eV at its one k-point. The others are averaged in, and the mean is unsound if they are the majority.", "By our own rule, a cell is partly crystallised if its cations' strongest Bragg peak is over half a perfect crystal's. Glassy ones have 0.15 to 0.4 of it, and some lie between.", "The hybrid's gaps of these glasses can miss those of real films by about 2 eV either way. Silica's is 9.9 eV against a measured 8.9 (Afanas'ev and Stesmans, 2000).", "The quick quench leaves defects in some films, such as molecules of water, or silicon with under four anions."], "against_photoemission": "This very pair wasn't compared. In the check's SiO₂ on multilayer MoTe₂, the insulator's conduction edge over the channel's valence edge is 0.28 eV below one group's measured value. This design may miss by another amount.", "this_stack": {"electron_barrier_ev": 2.4, "hole_barrier_ev": 6.653, "r2scan_gap_at_one_k_point_ev": 1.524}, "mean_of_all_stacks": {"electron_barrier_ev": 2.542, "hole_barrier_ev": 6.511, "percent_with_a_gap": 100.0}, "partly_crystallised": false, "strongest_bragg_peak_of_the_cations": 0.146, "closest_pair_across_without_hydrogen": {"atoms": "Te–O", "angstrom": 3.17}, "hydrogens_on_no_anion": 0, "oxygens_with_two_or_more_hydrogens": 0, "silicons_with_under_four_anions": 0, "quench_ps": 14.4, "structure_from_learned_potential": {"lattice_angstrom": [[12.271, 0.0, 0.0], [-6.135, 10.627, 0.0], [0.0, 0.0, 29.308]], "sites_fractional": [["Mo", 0.1707, 0.6736, 0.0587], ["Te", 0.8366, 0.3389, 0.9971], ["Te", 0.8365, 0.3395, 0.1191], ["Mo", 0.3393, 0.0068, 0.056], ["Te", 0.0048, 0.6718, 0.9964], ["Te", 0.0029, 0.6741, 0.1191], ["Mo", 0.1695, 0.1734, 0.0563], ["Te", 0.836, 0.8389, 0.9952], ["Te", 0.8377, 0.8395, 0.1186], ["Mo", 0.3373, 0.5065, 0.0578], ["Te", 0.0007, 0.1715, 0.9962], ["Te", 0.0038, 0.1709, 0.1188], ["Mo", 0.5041, 0.8393, 0.0578], ["Te", 0.17, 0.5074, 0.9976], ["Te", 0.1706, 0.5058, 0.1195], ["Mo", 0.5042, 0.3405, 0.0566], ["Te", 0.1698, 0.0055, 0.9952], ["Te", 0.1726, 0.0068, 0.1159], ["Mo", 0.671, 0.6732, 0.0572], ["Te", 0.3366, 0.341, 0.9954], ["Te", 0.3365, 0.3384, 0.118], ["Mo", 0.836, 0.0051, 0.0575], ["Te", 0.5036, 0.6724, 0.9962], ["Te", 0.5044, 0.6727, 0.1189], ["Mo", 0.6699, 0.1729, 0.0578], ["Te", 0.3368, 0.8371, 0.9962], ["Te", 0.3386, 0.842, 0.1189], ["Mo", 0.837, 0.5068, 0.0577], ["Te", 0.5058, 0.1746, 0.9952], ["Te", 0.5028, 0.1731, 0.1181], ["Mo", 0.0024, 0.8385, 0.0566], ["Te", 0.6717, 0.5075, 0.9955], ["Te", 0.6694, 0.5061, 0.1184], ["Mo", 0.0033, 0.3387, 0.0582], ["Te", 0.6694, 0.0059, 0.9966], ["Te", 0.6704, 0.0064, 0.1189], ["B", 0.2268, 0.6479, 0.7781], ["O", 0.8705, 0.6199, 0.589], ["O", 0.9385, 0.1279, 0.8009], ["O", 0.1822, 0.0376, 0.6549], ["O", 0.2676, 0.7628, 0.5473], ["Si", 0.4837, 0.9252, 0.293], ["O", 0.4188, 0.9739, 0.4077], ["Si", 0.3827, 0.4653, 0.7129], ["Si", 0.6389, 0.3691, 0.4239], ["O", 0.3369, 0.8912, 0.2976], ["O", 0.3549, 0.5779, 0.6173], ["O", 0.1399, 0.5368, 0.7615], ["O", 0.6606, 0.6517, 0.5455], ["B", 0.0399, 0.1592, 0.6738], ["O", 0.1352, 0.1766, 0.3646], ["O", 0.3221, 0.17, 0.7128], ["O", 0.9216, 0.7791, 0.7853], ["O", 0.0214, 0.0035, 0.7763], ["B", 0.3152, 0.595, 0.8452], ["O", 0.3429, 0.3304, 0.4732], ["O", 0.2289, 0.7562, 0.7665], ["O", 0.1385, 0.4889, 0.6347], ["O", 0.8451, 0.9104, 0.3587], ["O", 0.5711, 0.0728, 0.3042], ["B", 0.1444, 0.4378, 0.7412], ["O", 0.6852, 0.6389, 0.2308], ["O", 0.6986, 0.0247, 0.4924], ["O", 0.0104, 0.6636, 0.7169], ["B", 0.3494, 0.4537, 0.3502], ["O", 0.5923, 0.8082, 0.4488], ["O", 0.6126, 0.2207, 0.8219], ["O", 0.1643, 0.1612, 0.2766], ["O", 0.5726, 0.032, 0.7667], ["Si", 0.0422, 0.0327, 0.2578], ["O", 0.1291, 0.2435, 0.5203], ["Si", 0.3963, 0.6987, 0.3484], ["B", 0.4971, 0.0073, 0.7302], ["O", 0.306, 0.1094, 0.3919], ["Si", 0.9443, 0.2564, 0.7855], ["Si", 0.4492, 0.6986, 0.4534], ["B", 0.0766, 0.4526, 0.5932], ["B", 0.8468, 0.1967, 0.3983], ["O", 0.7757, 0.1307, 0.2791], ["O", 0.5298, 0.2895, 0.741], ["O", 0.0285, 0.5224, 0.5767], ["O", 0.8664, 0.6225, 0.2632], ["B", 0.7861, 0.3508, 0.491], ["O", 0.9995, 0.923, 0.2956], ["O", 0.0038, 0.3543, 0.8276], ["O", 0.3859, 0.0987, 0.4744], ["Si", 0.6656, 0.3623, 0.8401], ["O", 0.9484, 0.2866, 0.2231], ["B", 0.5199, 0.395, 0.7496], ["B", 0.9247, 0.0115, 0.7972], ["O", 0.8464, 0.2166, 0.8933], ["B", 0.7905, 0.5958, 0.6243], ["O", 0.3576, 0.3886, 0.3858], ["O", 0.9605, 0.4658, 0.8962], ["Si", 0.6702, 0.1375, 0.8017], ["O", 0.5138, 0.8925, 0.243], ["O", 0.796, 0.0057, 0.8981], ["B", 0.2596, 0.5839, 0.6387], ["O", 0.6949, 0.7289, 0.7578], ["Si", 0.7836, 0.7594, 0.8034], ["O", 0.1655, 0.8622, 0.598], ["Si", 0.1386, 0.8937, 0.6476], ["B", 0.2613, 0.7125, 0.5022], ["O", 0.0411, 0.3214, 0.743], ["Si", 0.0205, 0.5503, 0.5227], ["O", 0.6635, 0.847, 0.2123], ["O", 0.1477, 0.1867, 0.6932], ["O", 0.9336, 0.0664, 0.246], ["O", 0.3146, 0.5371, 0.8793], ["O", 0.6695, 0.5681, 0.6193], ["O", 0.9404, 0.133, 0.6559], ["O", 0.0671, 0.3556, 0.5674], ["O", 0.8695, 0.3034, 0.3752], ["O", 0.2096, 0.7925, 0.3762], ["O", 0.3795, 0.7315, 0.4054], ["Si", 0.2977, 0.8847, 0.5747], ["Si", 0.72, 0.9131, 0.4739], ["B", 0.7679, 0.7612, 0.5339], ["Si", 0.3118, 0.8289, 0.4168], ["O", 0.1265, 0.8976, 0.755], ["O", 0.0929, 0.7272, 0.2967], ["O", 0.2616, 0.1302, 0.5278], ["O", 0.0242, 0.2534, 0.3041], ["O", 0.2677, 0.3898, 0.3157], ["B", 0.778, 0.0946, 0.8773], ["O", 0.7234, 0.2249, 0.5025], ["B", 0.1467, 0.3112, 0.5595], ["Si", 0.4141, 0.1005, 0.4213], ["O", 0.909, 0.4238, 0.5], ["O", 0.7256, 0.6654, 0.8443], ["Si", 0.3653, 0.4507, 0.6114], ["O", 0.8853, 0.6361, 0.8936], ["O", 0.4017, 0.3836, 0.752], ["Si", 0.4268, 0.432, 0.4353], ["O", 0.3626, 0.0155, 0.5478], ["O", 0.5033, 0.8347, 0.3302], ["O", 0.6916, 0.0626, 0.8432], ["O", 0.5616, 0.4425, 0.4294], ["O", 0.3843, 0.4114, 0.6624], ["O", 0.4406, 0.5666, 0.4455], ["O", 0.0661, 0.944, 0.3839], ["Si", 0.8523, 0.497, 0.8792], ["O", 0.1496, 0.5915, 0.4965], ["O", 0.3744, 0.7026, 0.4957], ["Si", 0.3521, 0.8355, 0.6677], ["O", 0.9071, 0.7254, 0.3452], ["B", 0.5514, 0.8059, 0.2338], ["Si", 0.1497, 0.2461, 0.3164], ["O", 0.7077, 0.3841, 0.8952], ["B", 0.3351, 0.0799, 0.5168], ["O", 0.2437, 0.3342, 0.5885], ["O", 0.6226, 0.5129, 0.7436], ["O", 0.4577, 0.8958, 0.7065], ["O", 0.728, 0.2861, 0.3072], ["Si", 0.9758, 0.3453, 0.8818], ["B", 0.608, 0.6175, 0.7399], ["O", 0.8227, 0.9082, 0.8146], ["O", 0.9838, 0.6609, 0.5204], ["O", 0.8138, 0.4601, 0.8249], ["O", 0.8846, 0.7763, 0.5368], ["O", 0.074, 0.9808, 0.2119], ["B", 0.8358, 0.9893, 0.3901], ["B", 0.9123, 0.6847, 0.5489], ["Si", 0.9465, 0.6464, 0.3115], ["O", 0.1437, 0.1167, 0.4499], ["O", 0.2639, 0.6608, 0.3239], ["O", 0.5688, 0.4109, 0.8278], ["B", 0.2193, 0.1298, 0.6875], ["O", 0.921, 0.5117, 0.3285], ["B", 0.6936, 0.164, 0.2966], ["B", 0.9433, 0.6813, 0.683], ["Si", 0.2196, 0.2059, 0.493], ["O", 0.8316, 0.591, 0.6678], ["O", 0.2621, 0.8016, 0.4669], ["O", 0.8364, 0.1955, 0.4441], ["O", 0.7319, 0.4209, 0.3803], ["O", 0.7555, 0.857, 0.5166], ["O", 0.4227, 0.5843, 0.3488], ["B", 0.0194, 0.8915, 0.7732], ["B", 0.7538, 0.1475, 0.4802], ["O", 0.7193, 0.3985, 0.47], ["O", 0.8382, 0.0959, 0.3741], ["O", 0.8022, 0.2246, 0.775], ["Si", 0.92, 0.1853, 0.2637], ["O", 0.55, 0.2207, 0.4119], ["B", 0.4348, 0.1808, 0.7238], ["Si", 0.2232, 0.7692, 0.3225], ["O", 0.8277, 0.9602, 0.4351], ["O", 0.5022, 0.6075, 0.719], ["B", 0.607, 0.5703, 0.5807], ["O", 0.2878, 0.6862, 0.666], ["O", 0.3166, 0.6608, 0.8102], ["O", 0.3875, 0.9035, 0.6193], ["O", 0.4736, 0.6841, 0.2473], ["O", 0.0902, 0.3463, 0.9093], ["O", 0.2516, 0.4632, 0.7194], ["O", 0.2231, 0.851, 0.6852], ["Si", 0.8111, 0.3776, 0.3487], ["O", 0.4819, 0.4857, 0.5779], ["Si", 0.1653, 0.0888, 0.398], ["Si", 0.1388, 0.7835, 0.7347], ["O", 0.4484, 0.0787, 0.7151], ["O", 0.9964, 0.8018, 0.6639], ["Si", 0.9531, 0.8759, 0.3473], ["B", 0.7738, 0.632, 0.2471], ["H", 0.5112, 0.6321, 0.2428], ["H", 0.6868, 0.7821, 0.2122], ["H", 0.1265, 0.944, 0.2159], ["H", 0.032, 0.3581, 0.2219], ["H", 0.1753, 0.4093, 0.8998], ["H", 0.6116, 0.5035, 0.8338], ["H", 0.7626, 0.9306, 0.8795], ["H", 0.8258, 0.6576, 0.8761]]}, "structure_after_r2scan": {"lattice_angstrom": [[12.271, 0.0, 0.0], [-6.135, 10.627, 0.0], [0.0, 0.0, 29.308]], "sites_fractional": [["Mo", 0.1985, 0.6919, 0.0602], ["Te", 0.8664, 0.3549, 0.9983], ["Te", 0.8653, 0.3559, 0.1209], ["Mo", 0.3715, 0.022, 0.0587], ["Te", 0.0332, 0.6886, 0.9973], ["Te", 0.031, 0.6884, 0.1217], ["Mo", 0.1992, 0.1914, 0.0594], ["Te", 0.8643, 0.8548, 0.9976], ["Te", 0.8637, 0.8523, 0.1211], ["Mo", 0.3679, 0.5212, 0.0595], ["Te", 0.0304, 0.1857, 0.9984], ["Te", 0.0324, 0.1875, 0.1216], ["Mo", 0.5293, 0.8516, 0.0601], ["Te", 0.1989, 0.5229, 0.9998], ["Te", 0.199, 0.5217, 0.1203], ["Mo", 0.5287, 0.3511, 0.0587], ["Te", 0.1994, 0.0214, 0.9989], ["Te", 0.202, 0.0211, 0.1176], ["Mo", 0.6977, 0.6895, 0.0592], ["Te", 0.3643, 0.3548, 0.9971], ["Te", 0.366, 0.3547, 0.1211], ["Mo", 0.8668, 0.0204, 0.0603], ["Te", 0.5315, 0.6881, 0.9975], ["Te", 0.5314, 0.6863, 0.1212], ["Mo", 0.698, 0.1915, 0.0595], ["Te", 0.3659, 0.8533, 0.9977], ["Te", 0.3662, 0.8558, 0.1217], ["Mo", 0.8691, 0.5228, 0.0591], ["Te", 0.5335, 0.1889, 0.9964], ["Te", 0.5322, 0.1887, 0.1212], ["Mo", 0.0284, 0.8507, 0.0592], ["Te", 0.6988, 0.5216, 0.9985], ["Te", 0.6983, 0.5199, 0.1192], ["Mo", 0.0302, 0.352, 0.0598], ["Te", 0.6978, 0.0212, 0.9998], ["Te", 0.6982, 0.0232, 0.1203], ["B", 0.2162, 0.6219, 0.7719], ["O", 0.8486, 0.6015, 0.5888], ["O", 0.9273, 0.1097, 0.8003], ["O", 0.1883, 0.0311, 0.6576], ["O", 0.2575, 0.7606, 0.5448], ["Si", 0.4885, 0.9387, 0.2949], ["O", 0.4261, 0.9792, 0.4084], ["Si", 0.3672, 0.4385, 0.7135], ["Si", 0.6423, 0.3721, 0.4309], ["O", 0.3393, 0.8986, 0.2959], ["O", 0.3499, 0.5533, 0.6213], ["O", 0.1253, 0.5137, 0.7546], ["O", 0.6343, 0.6306, 0.5446], ["B", 0.0427, 0.1547, 0.6651], ["O", 0.1488, 0.1849, 0.3634], ["O", 0.2996, 0.1539, 0.723], ["O", 0.9, 0.7618, 0.7721], ["O", 0.0166, 0.9866, 0.7797], ["B", 0.3067, 0.5647, 0.8366], ["O", 0.3451, 0.3371, 0.4719], ["O", 0.218, 0.7321, 0.7631], ["O", 0.134, 0.4866, 0.6331], ["O", 0.8476, 0.9118, 0.3696], ["O", 0.5686, 0.0845, 0.3098], ["B", 0.126, 0.4105, 0.7365], ["O", 0.6871, 0.6452, 0.235], ["O", 0.69, 0.0229, 0.5], ["O", 0.001, 0.649, 0.7135], ["B", 0.3567, 0.4611, 0.3488], ["O", 0.5842, 0.8168, 0.4505], ["O", 0.6017, 0.2084, 0.8197], ["O", 0.1606, 0.1653, 0.2746], ["O", 0.5575, 0.0192, 0.7658], ["Si", 0.0315, 0.0383, 0.2583], ["O", 0.1302, 0.2446, 0.5183], ["Si", 0.3976, 0.7053, 0.3464], ["B", 0.4842, 0.9998, 0.7293], ["O", 0.314, 0.1142, 0.3923], ["Si", 0.9317, 0.2375, 0.7844], ["Si", 0.4437, 0.7004, 0.4526], ["B", 0.0776, 0.4558, 0.5908], ["B", 0.8473, 0.2019, 0.4044], ["O", 0.7798, 0.1461, 0.2937], ["O", 0.5171, 0.282, 0.7405], ["O", 0.0287, 0.5263, 0.5754], ["O", 0.86, 0.6148, 0.2677], ["B", 0.7747, 0.3459, 0.4999], ["O", 0.9873, 0.9335, 0.2984], ["O", 0.9959, 0.3398, 0.8247], ["O", 0.3969, 0.1056, 0.475], ["Si", 0.6498, 0.355, 0.8285], ["O", 0.9271, 0.2979, 0.2329], ["B", 0.5159, 0.3914, 0.7617], ["B", 0.9144, 0.9946, 0.7956], ["O", 0.8297, 0.2068, 0.8878], ["B", 0.7736, 0.589, 0.6252], ["O", 0.3708, 0.3986, 0.3844], ["O", 0.9364, 0.4555, 0.8868], ["Si", 0.6562, 0.1213, 0.8012], ["O", 0.5328, 0.9137, 0.2466], ["O", 0.7955, 0.0001, 0.8939], ["B", 0.2582, 0.571, 0.6397], ["O", 0.6825, 0.7277, 0.7393], ["Si", 0.763, 0.748, 0.7856], ["O", 0.1592, 0.8603, 0.5971], ["Si", 0.1344, 0.8864, 0.6478], ["B", 0.252, 0.7126, 0.4994], ["O", 0.0209, 0.2955, 0.7397], ["Si", 0.0125, 0.5535, 0.5219], ["O", 0.6797, 0.8638, 0.2168], ["O", 0.124, 0.1586, 0.6951], ["O", 0.9259, 0.079, 0.2507], ["O", 0.3028, 0.5077, 0.8713], ["O", 0.6546, 0.5673, 0.6205], ["O", 0.9674, 0.1511, 0.6372], ["O", 0.0734, 0.3649, 0.5627], ["O", 0.8873, 0.312, 0.3805], ["O", 0.2153, 0.8031, 0.3746], ["O", 0.3767, 0.7331, 0.4045], ["Si", 0.2901, 0.881, 0.5734], ["Si", 0.7078, 0.911, 0.4798], ["B", 0.7412, 0.7444, 0.5364], ["Si", 0.3145, 0.8346, 0.4153], ["O", 0.117, 0.8763, 0.7559], ["O", 0.0917, 0.7326, 0.2974], ["O", 0.2675, 0.1363, 0.5262], ["O", 0.0311, 0.2645, 0.308], ["O", 0.2769, 0.3953, 0.3145], ["B", 0.7658, 0.0825, 0.8749], ["O", 0.7276, 0.225, 0.516], ["B", 0.1425, 0.3068, 0.5585], ["Si", 0.422, 0.1063, 0.4214], ["O", 0.8991, 0.427, 0.5003], ["O", 0.6906, 0.6437, 0.8247], ["Si", 0.3525, 0.4224, 0.6144], ["O", 0.8856, 0.6391, 0.8774], ["O", 0.3913, 0.379, 0.7581], ["Si", 0.4332, 0.4395, 0.4347], ["O", 0.3589, 0.0133, 0.5474], ["O", 0.5034, 0.8462, 0.3328], ["O", 0.6722, 0.0428, 0.8425], ["O", 0.5687, 0.4499, 0.4321], ["O", 0.3689, 0.3748, 0.6641], ["O", 0.4478, 0.5745, 0.445], ["O", 0.0747, 0.9502, 0.383], ["Si", 0.8368, 0.4928, 0.867], ["O", 0.1362, 0.5957, 0.4924], ["O", 0.3603, 0.6937, 0.4939], ["Si", 0.3464, 0.8248, 0.6659], ["O", 0.9086, 0.7327, 0.347], ["B", 0.5693, 0.8252, 0.2384], ["Si", 0.1555, 0.2529, 0.3153], ["O", 0.6879, 0.3965, 0.8826], ["B", 0.3397, 0.0837, 0.5163], ["O", 0.2266, 0.3139, 0.5907], ["O", 0.6095, 0.5097, 0.7402], ["O", 0.4512, 0.8921, 0.7039], ["O", 0.7236, 0.2956, 0.3214], ["Si", 0.9594, 0.3373, 0.8783], ["B", 0.5895, 0.6057, 0.7298], ["O", 0.8033, 0.8876, 0.806], ["O", 0.9724, 0.662, 0.5222], ["O", 0.7989, 0.4492, 0.8129], ["O", 0.859, 0.7625, 0.54], ["O", 0.0479, 0.9729, 0.2137], ["B", 0.8442, 0.9947, 0.4002], ["B", 0.8928, 0.6743, 0.5505], ["Si", 0.9471, 0.6507, 0.3142], ["O", 0.149, 0.121, 0.4484], ["O", 0.2655, 0.6682, 0.3222], ["O", 0.5555, 0.4004, 0.8096], ["B", 0.2076, 0.1141, 0.6926], ["O", 0.9281, 0.5217, 0.3355], ["B", 0.6929, 0.1766, 0.3074], ["B", 0.9341, 0.6752, 0.6822], ["Si", 0.2237, 0.2106, 0.4913], ["O", 0.8183, 0.5904, 0.6681], ["O", 0.2617, 0.8068, 0.4651], ["O", 0.7902, 0.191, 0.4452], ["O", 0.7587, 0.4347, 0.3959], ["O", 0.7272, 0.8417, 0.5223], ["O", 0.4252, 0.592, 0.3483], ["B", 0.0084, 0.874, 0.7705], ["B", 0.737, 0.144, 0.4872], ["O", 0.6916, 0.3787, 0.4823], ["O", 0.8634, 0.109, 0.385], ["O", 0.789, 0.2045, 0.7746], ["Si", 0.9168, 0.1977, 0.2707], ["O", 0.556, 0.2292, 0.412], ["B", 0.4206, 0.1729, 0.7274], ["Si", 0.2255, 0.7774, 0.3206], ["O", 0.8248, 0.9626, 0.4451], ["O", 0.4774, 0.5867, 0.712], ["B", 0.5875, 0.5525, 0.5811], ["O", 0.2919, 0.6773, 0.6652], ["O", 0.3091, 0.6296, 0.801], ["O", 0.3781, 0.8924, 0.6174], ["O", 0.4915, 0.7056, 0.2546], ["O", 0.0723, 0.3484, 0.9091], ["O", 0.2312, 0.4299, 0.7147], ["O", 0.214, 0.8346, 0.6835], ["Si", 0.825, 0.3894, 0.3586], ["O", 0.4665, 0.4563, 0.5793], ["Si", 0.1735, 0.0945, 0.3965], ["Si", 0.1297, 0.7648, 0.733], ["O", 0.4323, 0.0696, 0.7157], ["O", 0.9915, 0.7969, 0.6638], ["Si", 0.9533, 0.8827, 0.3498], ["B", 0.7724, 0.6315, 0.2503], ["H", 0.5246, 0.6507, 0.2476], ["H", 0.7009, 0.7976, 0.2146], ["H", 0.1265, 0.002, 0.1976], ["H", 0.9948, 0.3323, 0.2111], ["H", 0.1584, 0.4033, 0.8985], ["H", 0.6434, 0.5523, 0.8183], ["H", 0.7535, 0.9195, 0.8788], ["H", 0.8231, 0.6592, 0.866]]}, "definitions": "The barrier for holes is the channel's valence edge less the insulator's, and that for electrons is the insulator's conduction edge less the channel's. By our own rule, the glass's valence edge passes over one filled level for every 20 anions, which in oxides usually puts it 0.2 to 0.7 eV under the highest, and with nitrogen can put it further. Its conduction edge passes over up to as many empty levels that are spread over fewer than ten atoms.", "run_times": ["r²SCAN and HSE06 on the channel in our DFT code, 2 runs (3 to 12 atoms): 17 to 235 s each on 16 vCPUs (AMD EPYC, Intel Xeon).", "melt, quench and vibrations of the glass with PET-MAD, 6 runs (121 atoms): 1,122 to 1,188 s each on 4 vCPUs (Intel Xeon).", "r²SCAN relaxation of the glass in our DFT code, 6 runs (121 atoms): 136 to 361 s each on 16 vCPUs (AMD EPYC, Intel Xeon).", "levels of the glass in our DFT code, once with HSE06 and twice with dielectric-dependent PBE0, 6 runs (121 atoms): 180 to 384 s each on 16 vCPUs (AMD EPYC, Intel Xeon).", "melt and quench of the film with PET-MAD, 16 runs (177 atoms): 1,316 to 3,251 s each on 4 vCPUs (AMD EPYC, Intel Xeon).", "relaxation of the sheet on the film with PET-MAD and D3, 16 runs (213 atoms): 492 to 1,033 s each on 4 vCPUs (AMD EPYC, Intel Xeon).", "r²SCAN+rVV10 relaxation of the stack in our DFT code, 16 runs (213 atoms): 92 to 293 s each on 16 vCPUs (AMD EPYC, Intel Xeon)."]}